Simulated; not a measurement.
{"formula": "Sr3Au4Zn2In2", "space_group": "P-3m1", "property": "orbital make-up of the electronic states", "method": {"name": "r²SCAN, with Löwdin's projections of the states", "program": "our DFT code", "known_error": "In our tests on 61 crystals, our DFT code and VASP agreed within 0.05 eV on a centre and 1 point on a share nine times in ten, but another choice of orbitals often changes a share by 10 to 60% of itself, and typically moves a centre by 0.1 eV, or by 0.3 for an early metal's d and 0.7 for a metal's p."}, "notes": ["Our DFT code projects the states on free atoms' orbitals, made orthogonal by Löwdin's method, and our own script averages over energy, so counts and shares are approximate.", "A shell's centre is the mean energy of the middle 80% of its filled states, over all its element's atoms, and its marks are the means around their 10% and 90% points. Its count includes its share of the bonds, so a formally empty shell has one too.", "In our tests against measurement (in arXiv:1505.05245 and arXiv:2007.11150), r²SCAN put the d states of Zn and Cd 1.6 to 3.2 eV too high.", "Energies are from the Fermi level, and states are counted down to −12 eV, or −17 for Zn 3d, In 5s and In 5p. A shell may have gaps between its marks, so its centre is a mean and needn't be a level. Weight in a distant band can pull a mark far out, and the centre too.", "Densities of states are of both spins, and are converged to about 5%, except beside narrow peaks and in dips. Those at the Fermi level are averaged over about 0.1 eV, so beside a steep edge they take in its tail.", "The rest of the states lies in shells that aren't named, such as most elements' outer s, or in no orbital, as between the atoms. Most metals' empty p shells aren't projected on, so their neighbours' counts and shares take in part of that weight.", "The empty d shell of Sr is projected on for the shares, and not for the counts.", "The d shell of Sr is wide enough to take in part of the neighbours' states, so its weight at the Fermi level can be too high.", "These states are calculated without spin–orbit coupling, which would split Au 5d and In 5p."], "values": {"filled_shells": {"Au 5d": {"electrons_per_atom": 9.8, "centre_eV": -4.76, "lower_mark_eV": -5.5, "upper_mark_eV": -4.2}, "Zn 3d": {"electrons_per_atom": 10.0, "centre_eV": -7.51, "lower_mark_eV": -7.7, "upper_mark_eV": -7.2}, "In 5s": {"electrons_per_atom": 1.5, "centre_eV": -5.18, "lower_mark_eV": -8.1, "upper_mark_eV": -1.4}, "In 5p": {"electrons_per_atom": 2.2, "centre_eV": -2.84, "lower_mark_eV": -6.4, "upper_mark_eV": -0.3}}, "states_at_the_fermi_level_per_eV_per_atom": 0.48, "mean_states_per_eV_per_atom_in_ranges_from_the_fermi_level": {"−1.5 to 0 eV": 0.36, "−0.3 to 0 eV": 0.48, "0 to 0.3 eV": 0.47, "0 to 1.5 eV": 0.53}, "shares_at_the_fermi_level_percent": {"Sr 4d": 32, "In 5p": 23, "Au 5d": 5, "In 5s": 3, "the rest": 38}, "states_at_the_fermi_level_per_eV_per_atom_of_its_element": {"Sr 4d": 0.56, "Au 5d": 0.06, "Zn 3d": 0.004, "In 5s": 0.066, "In 5p": 0.61}}, "structure": {"cell": {"a": 4.604, "c": 15.525}, "sites": [["Sr", "1a", 0, 0, 0], ["Sr", "2c", 0, 0, 0.2675], ["Au", "2d", "1/3", "2/3", 0.1304], ["Au", "2d", "1/3", "2/3", 0.6151], ["Zn", "2d", "1/3", "2/3", 0.8649], ["In", "2d", "1/3", "2/3", 0.4339]], "relaxed_in": "r²SCAN", "starting_structure": "a calculated one from the Alexandria database"}, "ground_state": {"method": "r²SCAN", "program": "our DFT code", "energy_above_hull_meV_per_atom": 76, "magnetic_order": "none"}, "notes_on_the_results": {"notes": ["Within 1.5 eV of the Fermi level the density of states, per eV and atom and averaged over about 0.1 eV, is highest (0.66) at +0.45 eV. Within 1.5 eV of the Fermi level it is lowest (0.19) at the lower end of that range."]}, "run_times": {"this_property": ["Our DFT code, r²SCAN single point with density of states, 2 runs (11 atoms, 243 k-points, 1,445-point k-mesh for the density of states): 27 to 47 s each on 16 vCPUs (Intel Xeon).", "Of these, the runs added for the analysis of the shells (methods run: r²SCAN) used 7.2 vCPU-minutes.", "Of these, the runs added for the analysis of the Fermi level (methods run: r²SCAN) used 13 vCPU-minutes.", "A calculation may also rest on runs that weren't added for it."]}}